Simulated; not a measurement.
{"formula": "VMoO5", "space_group": "P4/n", "property": "vacancy", "of": {"defect": "O vacancy", "site": ["O", "2c", 0.25, 0.25, 0.7325], "charge": 0}, "method": {"name": "r²SCAN+U+rVV10 (U = 1 eV on V and 2.7 eV on Mo) supercell, relaxed in a fixed cell", "program": "dft"}, "notes": ["It is in an antiferromagnetic supercell of 84 atoms that repeats every 10.1 Å.", "With a U, the energy of elemental O has a shift that is fitted to measured formation enthalpies.", "In the compound the chemical potential of O is at most its element's, and wherever it is lower, the vacancy costs less by as much.", "Only the neutral defect was calculated, though in a crystal with a gap a charged one may cost less.", "An element's sites are numbered in the order in which the structure lists them.", "The remaining notes are on the crystal's structure and ground state.", "A real form can lie above another if it is made at high pressure or temperature. DFT can also misrank two forms, as r²SCAN puts rutile above anatase, and hcp Co above bcc.", "r²SCAN+U+rVV10 can choose the wrong magnetic order, or give one to a crystal that really has none.", "A U can give moments to a compound with one d electron that really has none, as it does the metal SrVO₃, and VO₂, whose ions really pair."], "values": {"formation_energy_with_its_atom_put_in_its_element_eV": 2.69, "element_as": "O₂'s fitted energy", "change_of_net_moment_muB": 2.0}, "structure": {"origin_choice": 2, "cell": {"a": 6.552, "c": 4.127}, "sites": [["V", "2c", 0.25, 0.25, 0.3434], ["Mo", "2a", 0.25, 0.75, 0], ["O", "2c", 0.25, 0.25, 0.7325], ["O", "8g", 0.0367, 0.6911, 0.7563]], "relaxed_in": "r²SCAN+U+rVV10 (U = 1 eV on V and 2.7 eV on Mo)", "starting_structure": "a measured one from the Crystallography Open Database"}, "ground_state": {"method": "r²SCAN+U+rVV10", "program": "dft", "energy_above_hull_meV_per_atom": 21, "magnetic_order": "antiferromagnetic"}, "notes_on_the_results": {"notes": ["Of the sites that DFT relaxed, the cheapest is O1.", "Relaxing moves the nearest atom, V, by 0.96 Å outwards. The distances that shorten by 0.4 Å or more, to under 3.6 Å, are 1 O–V from 2.52 to 1.65 Å, 1 O–V from 2.52 to 2.02 Å, 1 V–V from 4.13 to 3.59 Å and 4 O–V from 4.02 to 3.56 Å.", "The crystal's gap in r²SCAN+U+rVV10 is 1.81 eV, and the vacancy leaves 3.0 electrons in it, about 0.8 eV above the valence band.", "Taken as a simple anion's, the vacancy frees two electrons. A U can hold them on single atoms, so relaxations were started with them on chosen atoms, and with none chosen. In the lowest, they go mainly to 1 V at 5.7 Å from the empty site. The moment within that atom's sphere is 1.7 μB, against 0.7 in the crystal. Of the three starts, two ended in that state. The start with none chosen ended with them on 1 V at 1.6 Å and 1 V at 5.7 Å, at about the same energy. Other placements may be lower.", "A learned potential (PET-OMat) gave DFT its first guess. It also pushed the atoms around this vacancy to look for other minima, and the lowest that it reached in that way led DFT to the same energy as another starting structure. A further site was relaxed only with that potential, which puts O2 higher, though it can misrank them.", "The remaining notes are on the crystal's structure and ground state.", "The crystal lies 21 meV per atom above another structure of this formula, one from our own calculations in space group P4/n too but with its atoms arranged differently."]}, "run_times": {"this_property": ["The learned potential PET-OMat, relaxations of a supercell with a vacancy (83 atoms, 2 defect positions): 2.8 min on 16 vCPUs (AMD EPYC).", "r²SCAN+U+rVV10 single point, 3 runs (83 atoms, spin-polarised): from 64 s (8 k-points) to 1.9 min (16 k-points) on 16 vCPUs (AMD EPYC), summing to 4.1 min.", "r²SCAN+U+rVV10 single point, 2 runs (14 atoms, spin-polarised): 23 s (48 k-points) and 40 s (96 k-points) on 4 vCPUs (AMD EPYC).", "r²SCAN+U+rVV10 relaxation in a fixed cell, 7 runs (8 k-points, spin-polarised): from 2.1 min (84 atoms, 7 steps) to 5.3 min (83 atoms, 14 steps) on 16 vCPUs (AMD EPYC), summing to 23 min.", "Together these used 8.0 vCPU-hours.", "Its runs, timed or not, include those on the perfect crystal, but not any shared ones behind its element's energy."]}}